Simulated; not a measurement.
{"series": "Cu adatoms on W(110), with a solute in a quarter of its top layer", "what_changes": "the solute", "about": "These values are gathered from the members' own records, and the series may have further members that aren't given here. A pair of members is compared in the methods that have both. The methods disagree on it if two put it in opposite orders, each by more than any stated margin, and it's otherwise too close to tell if one is within that margin. Signs are counted likewise. A percentage is null where the mean size is within the margin. Agreement between methods doesn't show that they're right.", "quantities": [{"quantity": "barrier for hopping, in the easiest direction, in eV", "methods_and_checks": [{"for": ["none"], "about": "Plane-wave PAW in the DFT code. Sites and paths were searched on a learned potential that was corrected to each member's first method, and were converged in every semilocal one, while any hybrid's values are single points. A barrier for hopping is the highest saddle on the lowest route that was found from the adatom's lowest site to a copy of it, less that site's energy. On flat faces, mostly of metals, r²SCAN+rVV10's barriers have a median error of 26% against 87 measurements, which misses our mark of 20%."}, {"for": ["Mg", "Al", "Si", "Ti", "Cr", "Mn", "Co", "Ni", "Cu", "Zn", "Ga", "Ge", "Zr", "Mo", "Ru", "Pd", "Ag", "In", "Sn", "Sb", "Ta", "Ir", "Pt", "Au", "Pb", "Bi"], "about": "Plane-wave PAW in the DFT code. Sites and paths were searched on a learned potential that was corrected to each member's first method, and were converged in every semilocal one, while any hybrid's values are single points. A barrier for hopping is the highest saddle on the lowest route that was found from the adatom's lowest site to a copy of it, less that site's energy. On flat faces, mostly of metals, r²SCAN+rVV10's barriers have a median error of 26% against 87 measurements, which misses our mark of 20%. No strained, capped, alloyed or partly covered metal was among them."}], "members": [{"member": "none", "r²SCAN+rVV10": 0.324, "PBEsol": 0.328, "RPBE": 0.258}, {"member": "Mg", "r²SCAN+rVV10": 0.835, "PBEsol": 0.867, "RPBE": 0.705}, {"member": "Al", "r²SCAN+rVV10": 0.501, "PBEsol": 0.532, "RPBE": 0.439}, {"member": "Si", "r²SCAN+rVV10": 0.455, "PBEsol": 0.462, "RPBE": 0.405}, {"member": "Ti", "r²SCAN+rVV10": 0.54, "PBEsol": 0.526, "RPBE": 0.454}, {"member": "Cr", "note": "Its own record lists a doubt.", "PBEsol": 0.458, "r²SCAN+rVV10": 0.342, "RPBE": 0.318}, {"member": "Mn", "note": "Its own record lists a doubt.", "PBEsol": 0.438, "r²SCAN+rVV10": 0.408, "RPBE": 0.312}, {"member": "Co", "PBEsol": 0.562, "r²SCAN+rVV10": 0.473, "RPBE": 0.365}, {"member": "Ni", "r²SCAN+rVV10": 0.561, "PBEsol": 0.548, "RPBE": 0.378}, {"member": "Cu", "r²SCAN+rVV10": 0.472, "PBEsol": 0.452, "RPBE": 0.381}, {"member": "Zn", "r²SCAN+rVV10": 0.466, "PBEsol": 0.5, "RPBE": 0.48}, {"member": "Ga", "r²SCAN+rVV10": 0.524, "PBEsol": 0.564, "RPBE": 0.52}, {"member": "Ge", "r²SCAN+rVV10": 0.589, "PBEsol": 0.608, "RPBE": 0.582}, {"member": "Zr", "r²SCAN+rVV10": 0.797, "PBEsol": 0.772, "RPBE": 0.64}, {"member": "Mo", "r²SCAN+rVV10": 0.396, "PBEsol": 0.385, "RPBE": 0.321}, {"member": "Ru", "r²SCAN+rVV10": 0.37, "PBEsol": 0.372, "RPBE": 0.261}, {"member": "Pd", "r²SCAN+rVV10": 0.456, "PBEsol": 0.477, "RPBE": 0.442}, {"member": "Ag", "r²SCAN+rVV10": 0.681, "PBEsol": 0.689, "RPBE": 0.62}, {"member": "In", "r²SCAN+rVV10": 0.811, "PBEsol": 0.832, "RPBE": 0.687}, {"member": "Sn", "r²SCAN+rVV10": 0.81, "PBEsol": 0.818, "RPBE": 0.659}, {"member": "Sb", "r²SCAN+rVV10": 0.769, "PBEsol": 0.766, "RPBE": 0.619}, {"member": "Ta", "r²SCAN+rVV10": 0.495, "PBEsol": 0.495, "RPBE": 0.404}, {"member": "Ir", "r²SCAN+rVV10": 0.421, "PBEsol": 0.408, "RPBE": 0.292}, {"member": "Pt", "r²SCAN+rVV10": 0.401, "PBEsol": 0.423, "RPBE": 0.35}, {"member": "Au", "r²SCAN+rVV10": 0.641, "PBEsol": 0.654, "RPBE": 0.582}, {"member": "Pb", "r²SCAN+rVV10": 0.89, "PBEsol": 0.87, "RPBE": 0.714}, {"member": "Bi", "note": "Its own record lists a doubt, and the adatom is only metastable on the surface. A rearranged structure has an adsorption energy of -4.73 eV in r²SCAN+rVV10.", "r²SCAN+rVV10": 0.862, "PBEsol": 0.851, "RPBE": 0.698}], "agreement": {"margin": 0.02, "all methods": {"on_each_member's_sign": {"agree": 27, "disagree": 0}, "on_each_pair's_order": {"agree": 287, "disagree": 22, "too_close_to_tell": 42}}, "PBEsol against r²SCAN+rVV10": {"on_each_member's_sign": {"agree": 27, "disagree": 0}, "on_each_pair's_order": {"agree": 305, "disagree": 7, "too_close_to_tell": 39}, "mean_difference": 0.0136, "mean_absolute_difference_as_percent_of_the_mean_size": 4.1, "mean_absolute_difference_in_changes_between_members_as_percent_of_their_mean_size": 16.4}, "RPBE against r²SCAN+rVV10": {"on_each_member's_sign": {"agree": 27, "disagree": 0}, "on_each_pair's_order": {"agree": 298, "disagree": 14, "too_close_to_tell": 39}, "mean_difference": -0.089, "mean_absolute_difference_as_percent_of_the_mean_size": 15.9, "mean_absolute_difference_in_changes_between_members_as_percent_of_their_mean_size": 32.2}}}, {"quantity": "adsorption energy, in eV", "methods_and_checks": ["Plane-wave PAW in the DFT code. Sites and paths were searched on a learned potential that was corrected to each member's first method, and were converged in every semilocal one, while any hybrid's values are single points. An adsorption energy is from the clean slab and the free atom, and is negative where the atom binds. Against 26 measured adsorption energies of metal atoms, nearly all on metals, r²SCAN+rVV10's median error is 26% (0.53 eV; always guessing the measured median gives 15%), and it binds too strongly in 21. That misses our mark of 10%."], "members": [{"member": "none", "r²SCAN+rVV10": -3.934, "PBEsol": -3.89, "RPBE": -3.088}, {"member": "Mg", "r²SCAN+rVV10": -4.098, "PBEsol": -4.1, "RPBE": -3.264}, {"member": "Al", "r²SCAN+rVV10": -3.858, "PBEsol": -3.87, "RPBE": -3.041}, {"member": "Si", "r²SCAN+rVV10": -3.857, "PBEsol": -3.854, "RPBE": -2.996}, {"member": "Ti", "r²SCAN+rVV10": -4.012, "PBEsol": -3.95, "RPBE": -3.166}, {"member": "Cr", "note": "Its own record lists a doubt.", "PBEsol": -4.007, "r²SCAN+rVV10": -3.972, "RPBE": -3.151}, {"member": "Mn", "note": "Its own record lists a doubt.", "PBEsol": -3.975, "r²SCAN+rVV10": -3.904, "RPBE": -3.092}, {"member": "Co", "PBEsol": -4.069, "r²SCAN+rVV10": -4.053, "RPBE": -3.165}, {"member": "Ni", "r²SCAN+rVV10": -4.105, "PBEsol": -4.052, "RPBE": -3.17}, {"member": "Cu", "r²SCAN+rVV10": -4.046, "PBEsol": -3.992, "RPBE": -3.12}, {"member": "Zn", "r²SCAN+rVV10": -3.865, "PBEsol": -3.852, "RPBE": -3.043}, {"member": "Ga", "r²SCAN+rVV10": -3.747, "PBEsol": -3.769, "RPBE": -2.948}, {"member": "Ge", "r²SCAN+rVV10": -3.626, "PBEsol": -3.634, "RPBE": -2.832}, {"member": "Zr", "r²SCAN+rVV10": -4.032, "PBEsol": -3.967, "RPBE": -3.179}, {"member": "Mo", "r²SCAN+rVV10": -3.924, "PBEsol": -3.876, "RPBE": -3.08}, {"member": "Ru", "r²SCAN+rVV10": -3.917, "PBEsol": -3.876, "RPBE": -3.04}, {"member": "Pd", "r²SCAN+rVV10": -3.899, "PBEsol": -3.857, "RPBE": -3.054}, {"member": "Ag", "r²SCAN+rVV10": -4.016, "PBEsol": -3.96, "RPBE": -3.166}, {"member": "In", "r²SCAN+rVV10": -3.798, "PBEsol": -3.825, "RPBE": -2.966}, {"member": "Sn", "r²SCAN+rVV10": -3.586, "PBEsol": -3.598, "RPBE": -2.763}, {"member": "Sb", "r²SCAN+rVV10": -3.415, "PBEsol": -3.433, "RPBE": -2.615}, {"member": "Ta", "r²SCAN+rVV10": -3.98, "PBEsol": -3.932, "RPBE": -3.139}, {"member": "Ir", "r²SCAN+rVV10": -3.912, "PBEsol": -3.865, "RPBE": -3.022}, {"member": "Pt", "r²SCAN+rVV10": -3.879, "PBEsol": -3.833, "RPBE": -2.983}, {"member": "Au", "r²SCAN+rVV10": -3.951, "PBEsol": -3.903, "RPBE": -3.094}, {"member": "Pb", "r²SCAN+rVV10": -3.591, "PBEsol": -3.577, "RPBE": -2.769}, {"member": "Bi", "note": "Its own record lists a doubt, and the adatom is only metastable on the surface. A rearranged structure has an adsorption energy of -4.73 eV in r²SCAN+rVV10.", "r²SCAN+rVV10": -3.457, "PBEsol": -3.476, "RPBE": -2.637}], "agreement": {"margin": 0.02, "all methods": {"on_each_member's_sign": {"agree": 27, "disagree": 0}, "on_each_pair's_order": {"agree": 286, "disagree": 14, "too_close_to_tell": 51}}, "PBEsol against r²SCAN+rVV10": {"on_each_member's_sign": {"agree": 27, "disagree": 0}, "on_each_pair's_order": {"agree": 300, "disagree": 9, "too_close_to_tell": 42}, "mean_difference": 0.0164, "mean_absolute_difference_as_percent_of_the_mean_size": 0.9, "mean_absolute_difference_in_changes_between_members_as_percent_of_their_mean_size": 20.7}, "RPBE against r²SCAN+rVV10": {"on_each_member's_sign": {"agree": 27, "disagree": 0}, "on_each_pair's_order": {"agree": 298, "disagree": 5, "too_close_to_tell": 48}, "mean_difference": 0.846, "mean_absolute_difference_as_percent_of_the_mean_size": 21.9, "mean_absolute_difference_in_changes_between_members_as_percent_of_their_mean_size": 20.0}}}, {"quantity": "barrier for exchange with a surface atom, in eV", "methods_and_checks": ["Plane-wave PAW in the DFT code. Sites and paths were searched on a learned potential that was corrected to each member's first method, and were converged in every semilocal one, while any hybrid's values are single points. In an exchange the adatom takes a surface atom's place, and that atom becomes the adatom. On flat faces, mostly of metals, r²SCAN+rVV10's barriers have a median error of 26% against 87 measurements, which misses our mark of 20%. No strained, capped, alloyed or partly covered metal was among them."], "members": [{"member": "Si", "r²SCAN+rVV10": 0.535, "PBEsol": 0.544, "RPBE": 0.487}, {"member": "Cu", "r²SCAN+rVV10": 0.835, "PBEsol": 0.792, "RPBE": 0.655}, {"member": "Zn", "r²SCAN+rVV10": 0.687, "PBEsol": 0.67, "RPBE": 0.652}, {"member": "Ga", "r²SCAN+rVV10": 0.839, "PBEsol": 0.818, "RPBE": 0.864}, {"member": "Ge", "r²SCAN+rVV10": 0.413, "PBEsol": 0.446, "RPBE": 0.485}, {"member": "Pd", "r²SCAN+rVV10": 0.611, "PBEsol": 0.648, "RPBE": 0.483}, {"member": "Ag", "r²SCAN+rVV10": 0.5, "PBEsol": 0.524, "RPBE": 0.406}, {"member": "Pt", "r²SCAN+rVV10": 0.678, "PBEsol": 0.674, "RPBE": 0.437}, {"member": "Au", "r²SCAN+rVV10": 0.465, "PBEsol": 0.531, "RPBE": 0.399}, {"member": "Bi", "note": "Its own record lists a doubt, and the adatom is only metastable on the surface. A rearranged structure has an adsorption energy of -4.73 eV in r²SCAN+rVV10.", "r²SCAN+rVV10": 0.827, "PBEsol": 0.97, "RPBE": 0.795}], "agreement": {"margin": 0.02, "all methods": {"on_each_member's_sign": {"agree": 10, "disagree": 0}, "on_each_pair's_order": {"agree": 29, "disagree": 6, "too_close_to_tell": 10}}, "PBEsol against r²SCAN+rVV10": {"on_each_member's_sign": {"agree": 10, "disagree": 0}, "on_each_pair's_order": {"agree": 38, "disagree": 0, "too_close_to_tell": 7}, "mean_difference": 0.0227, "mean_absolute_difference_as_percent_of_the_mean_size": 6.2, "mean_absolute_difference_in_changes_between_members_as_percent_of_their_mean_size": 31.2}, "RPBE against r²SCAN+rVV10": {"on_each_member's_sign": {"agree": 10, "disagree": 0}, "on_each_pair's_order": {"agree": 31, "disagree": 5, "too_close_to_tell": 9}, "mean_difference": -0.0727, "mean_absolute_difference_as_percent_of_the_mean_size": 14.4, "mean_absolute_difference_in_changes_between_members_as_percent_of_their_mean_size": 57.4}}}]}